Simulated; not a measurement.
{"formula": "PtCu2Sn8", "space_group": "C2/m", "property": "Bader charges", "method": {"name": "r²SCAN, with Bader's analysis of the density", "program": "our DFT code", "known_error": "In our tests on over 100 crystals, our DFT code's and VASP's mean charges of an element differed by 0.01 e in the median, and by about 0.3 e at most, in perchlorates, where our DFT code's match a calculation with all the electrons."}, "notes": ["Sites are numbered by element in the order of the structure's list, and are given only where an element's atoms differ by 0.05 e or more.", "A Bader charge is not an oxidation state: in a salt it's usually smaller, and in an alloy it also counts how the atoms share the space.", "Our own script averages the atoms' charges, and gives any maximum of the density on a bond between two like atoms of a non-metal or metalloid to those atoms.", "Electrons between the atoms, as in an electride, count as an atom's unless the density has a maximum there.", "The values leave out spin–orbit coupling.", "The remaining notes are on the crystal's structure and ground state.", "r²SCAN puts grey tin, the reference for Sn, about 0.1 eV per atom too far below white tin, the metal (against the real difference in Mehl et al., arXiv:2010.07168). So a metal's formation energy can be about 0.1 eV too high for each Sn atom, as our fit to measured intermetallics also finds, with a wide scatter. That changes its energy above the hull only where elemental Sn is a competing phase."], "values": {"mean_charges_e": {"Pt": -1.12, "Cu": -0.15, "Sn": 0.18}, "charges_of_unlike_sites_e": {"Sn1": 0.25, "Sn2": 0.07, "Sn3": 0.2}, "mean_basin_volumes_Å3": {"Pt": 23.1, "Cu": 15.7, "Sn": 26.6}}, "structure": {"cell": {"a": 10.209, "b": 8.325, "c": 6.386, "beta": 100.37}, "sites": [["Pt", "2a", 0, 0, 0], ["Cu", "4i", 0.1116, 0, 0.4419], ["Sn", "4i", 0.2637, 0, 0.1404], ["Sn", "4i", 0.3374, 0, 0.7014], ["Sn", "8j", 0.0478, 0.2393, 0.7384]], "relaxed_in": "r²SCAN", "starting_structure": "a calculated one from the Alexandria database"}, "ground_state": {"method": "r²SCAN", "program": "our DFT code", "energy_above_hull_meV_per_atom": 123, "magnetic_order": "none"}, "run_times": {"this_property": ["Our DFT code, r²SCAN single point with Bader charges (11 atoms, 384 k-points): 43 s on 16 vCPUs (Intel Xeon)."]}}